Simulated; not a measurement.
{"formula": "CoPdPt", "space_group": "Cmcm", "property": "electric field gradients and quadrupole couplings", "method": {"name": "r²SCAN", "program": "our DFT code", "known_error": "These runs use our DFT code's usual PAW data, as the ground state did."}, "notes": ["The gradients are for atoms at rest. Vzz is the tensor's principal value of largest size. A coupling is the size of eQVzz/h, for the isotope's tabulated quadrupole moment Q (Stone, IAEA, INDC(NDS)-0833, 2021).", "Spin–orbit coupling is left out, which can move the gradients at and beside Pt. In our tests it moved some heavy elements' by next to nothing, and Bi's in Bi₂Se₃ by over half.", "We haven't compared a gradient at Pt with measurement, so the known error doesn't cover it.", "The gradients are those of the magnetic state, whose order, uneven filling of the orbitals or slight distortion can give a site a gradient or an asymmetry that the structure's symmetry forbids. Where it makes a site's atoms differ, the largest is given. An NQR line leaves out the hyperfine field of that order, which would split it.", "The remaining notes are on the crystal's structure and ground state.", "r²SCAN can give a metal moments that are too large, or that the real one lacks, and can choose the wrong order."], "caution": "Some of these results are doubtful; see the notes after them.", "values": {"sites": {"Co": {"Vzz_1e21_V_per_m2": -2.9, "asymmetry": 0.59, "isotope": "59Co", "quadrupole_coupling_size_MHz": 29.4, "highest_NQR_line_MHz": 6.08}, "Pd": {"Vzz_1e21_V_per_m2": 2.38, "asymmetry": 0.15, "isotope": "105Pd", "quadrupole_coupling_size_MHz": 38.0, "highest_NQR_line_MHz": 11.4}, "Pt": {"Vzz_1e21_V_per_m2": -7.74, "asymmetry": 0.25, "Vzz_axis": "along a (towards a neighbouring Pt)"}}}, "structure": {"cell": {"a": 2.701, "b": 15.324, "c": 4.022}, "sites": [["Co", "4c", 0, 0.0412, 0.25], ["Pd", "4c", 0, 0.2051, 0.25], ["Pt", "4c", 0, 0.3927, 0.25]], "relaxed_in": "r²SCAN", "starting_structure": "a calculated one from the Alexandria database"}, "ground_state": {"method": "r²SCAN", "program": "our DFT code", "energy_above_hull_meV_per_atom": 0, "magnetic_order": "ferromagnetic"}, "notes_on_the_results": {"notes": ["By Löwdin's projections in our DFT code, Pt's d orbitals hold 9.03 electrons, and dxy + dx²−y² − (dxz + dyz)/2 − dz² is +0.05, with z along the axis of Vzz. These counts move charge from anions to cations, so they compare only between sites with like neighbours, and to about 0.03 electron. A positive imbalance makes Vzz more positive, but uneven p orbitals, which aren't counted, often outweigh it.", "The gradient at Pd and Pt is what is left of large parts that cancel. In our repeats of gradients over 0.3 × 10²¹ V/m² that passed our other checks, our DFT code's and VASP's sizes differed by over a quarter at 3 of 36 sites of Pd.", "At Co and Pd, a coarser mesh of k-points may change the gradient by up to a quarter, or by 0.04 × 10²¹ V/m² where it is small."]}, "run_times": {"this_property": ["Our DFT code, r²SCAN single point with electric field gradients (6 atoms, 4,800 k-points, spin-polarised): 1.9 min on 16 vCPUs (Intel Xeon).", "Our DFT code, r²SCAN single point with electric field gradients on a coarser k-mesh as a check (6 atoms, 2,250 k-points, spin-polarised): 90 s on 4 vCPUs (Intel Xeon).", "Our DFT code, r²SCAN single point (6 atoms, 1,188 k-points, spin-polarised): 41 s on 16 vCPUs (AMD EPYC).", "Together these used 48 vCPU-minutes."]}}